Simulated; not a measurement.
{"subject": "A step of wet etching: the Ge–Ge bond of GeH₂(GeH₃)–GeH₃, attacked in water by HF with acetic acid, with 3 further water molecules", "context": "The cluster is a free molecule that stands for one site of germanium, with no lattice to hold it. The etchant is met in HF diluted with acetic acid. Clusters and etchants are crossed systematically, so this needn't be a workable etch, and one step's rate isn't a film's etch rate.", "cluster_smiles": "[GeH3][GeH2:1][GeH3:2]", "etchant_smiles": "[FH:3].CC(O)=O", "numbered_atoms": "1 is the centre, 2 leaves it, and 3 or an atom like it attacks. Protons on N, O, S and halogens are free to move, so the names are of the starting forms.", "total_charge": 0, "method": {"search": "A learned potential (OrbMol-v2), with a correction for the solvent that we fitted to DFT, searched at random for the complexes, intermediates and saddles, with protons passing directly or by way of the other molecules. It kept only paths on which the named etchant breaks the named bond, though a water may bind the centre too, and which leave the cluster's other bonds whole. So an attack by another of the molecules, on another bond or on a capping group may be faster. Most of that search ran on a quicker network that we taught to copy the potential, which then refined the lowest. All structures are closed shells, so no path by way of radicals, or of the solid's own electrons and holes, was searched.", "structures_and_vibrations": "B3LYP-D4 in PySCF, in a C-PCM continuum of water with SMD's radii (but at least 2 Å for metals), then converged the lowest candidates, followed each saddle downhill to both its ends by relaxations in short steps, and gave the vibrations, by differences of its forces. Its basis is def2-SVP on H to F, and def2-TZVP on heavier atoms without the main groups' f functions, with diffuse functions on N, chalcogens and halogens. Every structure, vibration and energy here is from DFT or beyond. ", "energies": "Final energies are single points by PySCF, in the def2-TZVPD basis with density fitting, in SMD's continuum of water at 25 °C, with SMD18's radii for Br and I and at least 2 Å for each metal. Elements past Kr have def2's scalar-relativistic core potentials, and there is no other relativity, no spin–orbit coupling and no counterpoise correction. The second continuum is C-PCM, with 1.2 times the van der Waals radii (1.32 Å for H, and at least 2.4 Å for metals) and no surface tensions. The values in a vacuum are on the same structures. There most ions with two or more negative charges don't bind their last electrons, which only the basis holds in. CCSD(T) is a composite estimate of its basis limit in a vacuum, with ωB97M-V's solvation energy added: Hartree–Fock in quadruple zeta, MP2's correlation extrapolated from triple and quadruple zeta (both by PySCF), and Psi4's DLPNO-CCSD(T) less its local MP2 in triple zeta, with its normal cut-offs, but for a tight one on pairs and looser ones on triples. The bases are jun-cc-pV(n+d)Z for H, B to F and Al to Cl, cc-pwCVnZ for the d block, and aug-cc-pwCVnZ less its highest diffuse shell for the heavier p block, with core potentials from Cu on. The d block's outer cores and the heavier p block's d shells are correlated, and other cores are frozen. On 14 small reactions of ours, the local approximation was 0.014 eV (0.6% of their mean size) from canonical CCSD(T) on average, and at most 0.04 eV (3%), and bound every complex a little too weakly.", "charges_and_bond_orders": "Charges, Wiberg's bond orders (both in intrinsic atomic orbitals) and frontier levels are ωB97M-V's in SMD. Atoms are numbered by their lines in that point's own structure, and angles are in degrees.", "free_energies": "A free energy adds to each method's energy the zero-point and thermal terms of a rigid rotor and harmonic oscillator, with Grimme's free-rotor entropy for soft modes, at 1 mol/L. Each state is the lowest arrangement that was found for it, with no symmetry number or entropy of conformers, so values are for one bond. Changes of conformer and of hydrogen bonds, the moves of protons away from an intermediate's centre or within the reactants' and products' complexes, and a metal's uptake of water are all taken to be fast.", "barriers_and_rates": "The barrier is the largest rise in free energy along the path, from the separate reactants, their complex, or any intermediate that is reached before that rise's top. B3LYP-D4, with estimated thermal terms, judges which minima off the path are so reached. But where such a minimum seemed deep enough to raise the barrier, and its way in lay within about 30 kJ/mol of that top, ωB97M-V at 25 °C settles it for all methods. Every method's barrier is along the path that is lowest by ωB97M-V, which needn't be its own lowest. Rates are Eyring's, with no tunnelling or recrossing. The continuum is that of pure water at 25 °C at every temperature, which is a rough stand-in for a hot or concentrated bath, and its own entropy is counted in the energy. Bringing molecules together costs a gas's entropy here, so a barrier from the separate reactants probably grows too fast with temperature, by roughly 15 kJ/mol in 100 K, and these rates give no reliable activation energy."}, "known_errors": "These calculations missed their check against measurements, in every method. On 31 measured rates of molecules in water, ωB97M-V's barriers are 13 kJ/mol (17%) off on average, which is over a hundredfold in rate. It orders 49 of 53 clearly different pairs of molecules' rates rightly, but its differences are about as far off as the measured ones are large. Against 19 etch rates of Si, Ge and their compounds, each taken as one site's barrier, it's 27 kJ/mol (30%) off, and orders only 16 of 21 clear pairs rightly, so it doesn't predict selectivities. Its 22 activation energies are 30 kJ/mol (51%) too low on average. No molecule tested an oxidation, fluoride's attack on Si, or any bond of Si or Ge but Si–O, and nothing tested HfO₂, ZrO₂, a low-k film or any III–V compound but AlN. For bonds of Ge, ωB97M-V rightly makes SiGe slower than Si in TMAH, but with a barrier 40 kJ/mol (46%) too high. That of Ge in H₂O₂ is 57 (83%) too high, which wrongly makes it slower than Si there, though it really etches far faster. In our own tests, three new searches in place of the one, with an earlier and less thorough way of following them up, moved 102 barriers by 4 kJ/mol (6%) on average, 13 of them by over 10, and by at most 26. Converging and vibrating the structures again in a triple-zeta basis on every atom moved 21 smaller cases' barriers by 1.2 kJ/mol (1.4%) on average, and by at most 4. The forces leave out the grid's response. Adding it, on a finer grid, moved 34 structures' free energies by 0.3 kJ/mol on average (0.4% of a typical barrier), and by at most 3.", "separate_reactants": {"about": "The zero of every level is the cluster alone at 1 mol/L, and the etchant together with its waters at 1 mol/L, each in the continuum. That leaves out the coming together of C₂H₄O₂ and HF from a dilute bath, whose free energy is +5 kJ/mol by ωB97M-V at 1 mol/L, from three waters round each.", "cluster": {"centre": "Ge2", "centre's_charge": 0.15, "centre's_neighbours": [{"atoms": "Ge2–Ge3", "group": "GeH₃, which leaves", "length_ang": 2.437, "bond_order": 0.99, "charge": 0.28}, {"atoms": "Ge2–Ge1", "group": "GeH₃", "length_ang": 2.437, "bond_order": 0.99, "charge": 0.28, "angle_from_the_leaving_atom": 111}, {"atoms": "Ge2–H7", "group": "H", "length_ang": 1.546, "bond_order": 0.97, "charge": -0.08, "angle_from_the_leaving_atom": 110}, {"atoms": "Ge2–H8", "group": "H", "length_ang": 1.546, "bond_order": 0.97, "charge": -0.08, "angle_from_the_leaving_atom": 110}], "highest_filled_eV": -9.348, "lowest_empty_eV": 1.337}, "etchant_with_its_waters": {"molecules": "C₂H₄O₂ + HF + 3 H₂O", "highest_filled_eV": -10.749}}, "mechanism": "direct: no adduct of the new group was found to lie on the path", "lowest_path_found": [{"point": "the reactants' complex", "molecules": "C₂H₄O₂ + Ge₃H₈ + HF + 3 H₂O", "free_energy_at_25_C_kJ_per_mol": {"ωB97M-V": 26.8, "PBE0-D3(BJ)": 26.4, "r²SCAN-D4": 28.4, "LC-ωPBE-D3(BJ)": 24.6, "ωB97M-V in C-PCM": 40.0}, "energy_without_thermal_terms_by_ωB97M-V_kJ_per_mol": -27.7, "centre": "Ge2", "centre's_charge": 0.13, "centre's_neighbours": [{"atoms": "Ge2–Ge3", "group": "GeH₃, which leaves", "length_ang": 2.436, "bond_order": 0.99, "charge": 0.28}, {"atoms": "Ge2–Ge1", "group": "GeH₃", "length_ang": 2.435, "bond_order": 1.0, "charge": 0.27, "angle_from_the_leaving_atom": 111}, {"atoms": "Ge2–H15", "group": "H", "length_ang": 1.54, "bond_order": 0.96, "charge": -0.08, "angle_from_the_leaving_atom": 110}, {"atoms": "Ge2–H16", "group": "H", "length_ang": 1.546, "bond_order": 0.97, "charge": -0.07, "angle_from_the_leaving_atom": 109}], "imaginary_modes_counted_as_real_per_cm": ["18i"]}, {"point": "saddle 1", "what": "Between the two ends of its descents, Ge2–F4 forms, Ge2–Ge3 breaks, H28 moves from O10 to Ge3 and H29 moves from O11 to O10.", "unstable_mode_per_cm": "518i", "that_mode_mostly_changes": ["Ge3–H28", "O10–H28"], "free_energy_at_25_C_kJ_per_mol": {"ωB97M-V": 156.1, "PBE0-D3(BJ)": 160.1, "r²SCAN-D4": 151.9, "LC-ωPBE-D3(BJ)": 165.7, "ωB97M-V in C-PCM": 171.3}, "energy_without_thermal_terms_by_ωB97M-V_kJ_per_mol": 112.4, "centre": "Ge2", "centre's_charge": 0.7, "centre's_neighbours": [{"atoms": "Ge2–Ge3", "group": "GeH₃, which leaves", "length_ang": 3.472, "bond_order": 0.08, "charge": -0.22}, {"atoms": "Ge2–Ge1", "group": "GeH₃", "length_ang": 2.437, "bond_order": 0.97, "charge": 0.28, "angle_from_the_leaving_atom": 88}, {"atoms": "Ge2–F4", "group": "F", "length_ang": 1.856, "bond_order": 0.53, "charge": -0.59, "hydrogen_bonds_accepted": 1, "angle_from_the_leaving_atom": 165}, {"atoms": "Ge2–H15", "group": "H", "length_ang": 1.537, "bond_order": 0.94, "charge": -0.08, "angle_from_the_leaving_atom": 67}, {"atoms": "Ge2–H16", "group": "H", "length_ang": 1.531, "bond_order": 0.94, "charge": -0.09, "angle_from_the_leaving_atom": 81}], "other_changing_bonds": [{"atoms": "Ge3–H28", "length_ang": 1.982, "bond_order": 0.4}, {"atoms": "O10–H28", "length_ang": 1.142, "bond_order": 0.49}, {"atoms": "O10–H29", "length_ang": 1.04, "bond_order": 0.63}, {"atoms": "O11–H29", "length_ang": 1.505, "bond_order": 0.2}]}, {"point": "the products' complex", "molecules": "C₂H₄O₂ + Ge₂H₅F + GeH₄ + 3 H₂O", "free_energy_at_25_C_kJ_per_mol": {"ωB97M-V": 29.5, "PBE0-D3(BJ)": 50.4, "r²SCAN-D4": 39.4, "LC-ωPBE-D3(BJ)": 36.9, "ωB97M-V in C-PCM": 47.8}, "energy_without_thermal_terms_by_ωB97M-V_kJ_per_mol": -17.3, "centre": "Ge2", "centre's_charge": 0.74, "centre's_neighbours": [{"atoms": "Ge2–Ge3", "group": "GeH₄, which leaves", "length_ang": 7.166, "bond_order": 0, "charge": 0.38}, {"atoms": "Ge2–Ge1", "group": "GeH₃", "length_ang": 2.44, "bond_order": 0.97, "charge": 0.28}, {"atoms": "Ge2–F4", "group": "F", "length_ang": 1.841, "bond_order": 0.55, "charge": -0.57, "hydrogen_bonds_accepted": 2}, {"atoms": "Ge2–H15", "group": "H", "length_ang": 1.538, "bond_order": 0.95, "charge": -0.08}, {"atoms": "Ge2–H16", "group": "H", "length_ang": 1.537, "bond_order": 0.95, "charge": -0.09}]}], "barrier": {"at_25_C_kJ_per_mol": {"ωB97M-V": 156.1, "PBE0-D3(BJ)": 160.1, "r²SCAN-D4": 151.9, "LC-ωPBE-D3(BJ)": 165.7, "ωB97M-V in C-PCM": 171.3}, "range_over_the_methods_kJ_per_mol": 19.4, "that_range_as_percent_of_ωB97M-V's_barrier": 12, "by_ωB97M-V_it_runs": "from the separate reactants to saddle 1", "its_parts_by_ωB97M-V_kJ_per_mol": {"energy_in_a_vacuum": 148.0, "the_continuum": -35.6, "zero_point_energy": -9.0, "thermal_enthalpy": 3.4, "minus_T_times_entropy": 49.2}, "the_same_rise_by_the_structures'_B3LYP-D4_kJ_per_mol": 164.5}, "rates": [{"celsius": 25, "barrier_by_ωB97M-V_kJ_per_mol": 156.1, "log10_of_the_rate_per_second_with_1_mol_per_L_of_etchant_with_its_parts_together": {"ωB97M-V": -14.5, "PBE0-D3(BJ)": -15.2, "r²SCAN-D4": -13.8, "LC-ωPBE-D3(BJ)": -16.2, "ωB97M-V in C-PCM": -17.2}}, {"celsius": 80, "barrier_by_ωB97M-V_kJ_per_mol": 166.0, "log10_of_the_rate_per_second_with_1_mol_per_L_of_etchant_with_its_parts_together": {"ωB97M-V": -11.7, "PBE0-D3(BJ)": -12.3, "r²SCAN-D4": -11.1, "LC-ωPBE-D3(BJ)": -13.1, "ωB97M-V in C-PCM": -13.9}}], "net_reaction": {"about": "That bond's reaction with the neutral reagent, between separate molecules in the continuum with no explicit water, each at 1 mol/L but for water, which is pure. Against eight measured equilibria, ωB97M-V's net reactions are 28 kJ/mol (109%) too favourable for the four in which HF replaces a borate's OH, and 6 (47%) off on average for the rest. Against the NBS tables (Wagman et al., J. Phys. Chem. Ref. Data 11, Suppl. 2, 1982), ωB97M-V in SMD hydrates a lone HF 14 kJ/mol (43%) too weakly, and a water 4 kJ/mol (16%) too strongly, which by itself makes the side with HF too high.", "smiles": "F + [GeH3][GeH2][GeH3] >> [F][GeH2][GeH3] + [GeH4]", "free_energy_at_25_C_kJ_per_mol": {"ωB97M-V": -25.9, "PBE0-D3(BJ)": -11.1, "r²SCAN-D4": -23.6, "LC-ωPBE-D3(BJ)": -20.6, "CCSD(T)": -14.6, "ωB97M-V in C-PCM": -20.6}, "energy_without_thermal_terms_by_ωB97M-V_kJ_per_mol": -13.9}, "other_saddles_or_held_points": {"about": "These are the structures' own B3LYP-D4 energies, with no thermal terms, above the reactants' complex. None is on the paths above.", "list": [{"between": ["the products' complex", "an intermediate with the bond broken and a new group on the centre"], "is_a_saddle": true, "energy_kJ_per_mol": 136.4, "changing_bonds_ang": ["Ge–H 1.93", "O–H 1.17"]}, {"between": ["the reactants' complex", "an intermediate with the bond broken and a new group on the centre"], "is_a_saddle": true, "energy_kJ_per_mol": 142.5, "changing_bonds_ang": ["Ge–Ge 3.61", "Ge–F 1.86", "O–H 1.56", "O–H 1.02"]}]}, "starts_in_the_search": 7777, "series": ["Ge–GeH₃, with H or GeH₃ on the centre, in which what changes is the number of GeH₃ groups on the centre", "Ge(GeH₃)–GeH₃, with H or OH on the centre, in which what changes is the number of OH groups on the centre", "Ge(GeH₃)–GeH₃, with H or F on the centre, in which what changes is the number of F groups on the centre", "MH₂ with two M′H₃ groups, one of which leaves, in which what changes is the elements M and M′", "GeH₂(GeH₃)–GeH₃ with each etchant"], "structures_ang": {"the separate cluster": ["Ge 0.078 -1.775 1.013", "Ge -0.942 0.286 0.205", "Ge 0.616 1.564 -1.163", "H 1.325 -1.458 1.865", "H -0.905 -2.591 1.881", "H 0.518 -2.656 -0.175", "H -2.202 -0.053 -0.624", "H -1.400 1.145 1.406", "H -0.028 2.865 -1.689", "H 1.074 0.728 -2.376", "H 1.867 1.945 -0.344"], "the reactants' complex": ["Ge 2.651 0.338 0.395", "Ge 1.186 0.771 -1.501", "Ge 1.179 3.140 -2.065", "F -1.557 -2.340 -2.186", "C -0.962 2.277 1.688", "C -1.340 0.849 1.435", "O -0.504 -0.021 1.968", "O -2.322 0.525 0.767", "O -0.735 -2.612 1.483", "O -2.794 -1.968 -0.162", "O 0.712 -3.064 -0.758", "H 2.368 1.323 1.546", "H 4.124 0.520 -0.035", "H 2.487 -1.099 0.931", "H -0.250 0.303 -1.198", "H 1.681 -0.044 -2.719", "H 0.772 3.988 -0.842", "H 2.586 3.593 -2.512", "H 0.191 3.447 -3.212", "H -2.114 -2.157 -1.329", "H -0.177 2.547 0.961", "H -0.543 2.403 2.696", "H -1.825 2.936 1.535", "H -0.697 -0.986 1.748", "H -0.114 -2.837 0.738", "H -0.508 -3.193 2.224", "H -2.243 -2.443 0.503", "H -2.681 -1.024 0.125", "H 0.018 -2.779 -1.389", "H 1.411 -2.395 -0.831"], "saddle 1": ["Ge 1.828 -0.881 -0.539", "Ge 1.374 0.562 1.371", "Ge 0.677 -2.287 3.230", "F 1.951 2.226 0.783", "C -1.898 0.185 -2.810", "C -0.935 1.159 -2.201", "O -1.048 1.604 -1.057", "O 0.075 1.486 -2.980", "O 1.879 2.971 -1.820", "O -1.383 -1.952 0.922", "O -2.589 0.278 0.722", "H 2.767 -0.114 -1.489", "H 0.533 -1.246 -1.276", "H 2.529 -2.159 -0.050", "H 2.295 0.389 2.590", "H -0.068 0.895 1.763", "H 0.720 -1.382 4.521", "H 0.224 -3.645 3.900", "H 2.216 -2.593 3.082", "H 1.919 2.735 -0.866", "H -1.461 -0.823 -2.717", "H -2.856 0.205 -2.277", "H -2.041 0.393 -3.879", "H 0.739 2.090 -2.500", "H 1.657 3.915 -1.841", "H -2.072 0.818 0.067", "H -2.046 -2.615 1.187", "H -0.579 -1.955 1.733", "H -1.864 -1.032 0.878", "H -2.544 0.774 1.554"], "the products' complex": ["Ge -1.645 -0.538 -3.220", "Ge -2.316 -2.146 -1.512", "Ge 2.830 0.798 2.513", "F -2.798 -1.145 -0.044", "C 2.564 0.427 -1.671", "C 1.290 0.334 -0.882", "O 0.548 1.420 -0.947", "O 0.970 -0.662 -0.234", "O -0.670 -1.328 1.903", "O -1.730 1.435 0.278", "O -1.108 1.168 2.955", "H -2.298 -0.953 -4.550", "H -0.116 -0.540 -3.367", "H -2.144 0.855 -2.805", "H -3.619 -2.920 -1.778", "H -1.224 -3.052 -0.922", "H 3.565 1.509 3.664", "H 3.862 0.285 1.493", "H 2.030 -0.388 3.076", "H -0.934 0.221 2.724", "H 3.136 -0.505 -1.592", "H 3.163 1.269 -1.292", "H 2.327 0.638 -2.725", "H -0.330 1.348 -0.428", "H 1.879 1.789 1.825", "H -0.080 -1.051 1.166", "H -2.178 0.581 0.121", "H -1.565 1.449 1.252", "H -1.879 1.149 3.542", "H -1.528 -1.446 1.459"]}, "run_times": ["search by a learned potential (OrbMol-v2) plus a model of solvation (30 atoms): 918 s on 32 vCPUs (AMD EPYC).", "convergence of saddles, with the descents to their ends, by B3LYP-D4 in C-PCM water, in PySCF, 3 runs (30 atoms): 1,312 to 1,672 s each on 16 vCPUs (AMD EPYC, Intel Xeon).", "relaxation of the lowest candidates by B3LYP-D4 in C-PCM water, in PySCF, 2 runs (30 atoms): 506 to 630 s each on 16 vCPUs (AMD EPYC, Intel Xeon).", "vibrations by B3LYP-D4 in C-PCM water, in PySCF, 3 runs (30 atoms): 706 to 886 s each on 32 vCPUs (AMD EPYC).", "search by a learned potential (OrbMol-v2) plus a model of solvation, 2 runs (11 to 19 atoms): 83 to 799 s each on 16 vCPUs (AMD EPYC).", "relaxation of the lowest candidates by B3LYP-D4 in C-PCM water, in PySCF, 5 runs (2 to 19 atoms): 12 to 205 s each on 4 vCPUs (AMD EPYC, Intel Xeon).", "vibrations by B3LYP-D4 in C-PCM water, in PySCF, 4 runs (2 to 11 atoms): 7 to 227 s each on 4 vCPUs (AMD EPYC).", "vibrations by B3LYP-D4 in C-PCM water, in PySCF (19 atoms): 214 s on 16 vCPUs (AMD EPYC).", "search by a learned potential (OrbMol-v2) plus a model of solvation, 3 runs (2 to 8 atoms): 11 to 151 s each on 4 vCPUs (AMD EPYC).", "def2-TZVPD single points in PySCF, in four functionals in SMD water, and in ωB97M-V also in C-PCM and a vacuum, 3 runs (30 atoms): 590 to 730 s each on 8 vCPUs (AMD EPYC).", "def2-TZVPD single points in PySCF, in four functionals in SMD water, and in ωB97M-V also in C-PCM and a vacuum, 5 runs (2 to 19 atoms): 11 to 358 s each on 4 vCPUs (AMD EPYC)."]}